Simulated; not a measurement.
{"formula": "Cu2ScCrO4", "space_group": "P-3m1", "property": "Raman spectrum", "method": {"name": "harmonic modes at Γ, from force constants by displacements in r²SCAN+U, and Raman tensors by perturbation theory in PBEsol, with Placzek's formula for a powder's areas at 532 nm and 300 K, off resonance", "program": "The DFT code, with our own scripts for the modes, their symmetries and their areas", "known_error": "In our tests on 11 magnets with a gap, ten of them with a U, half of 62 measured Raman lines were met within 1.2%, and nine in ten within 3.8%."}, "notes": ["Strongest means of largest area. Widths aren't calculated, and a narrow line may stand taller.", "At third order the DFT code takes a magnet only in a GGA without a U, whose gap is usually far too narrow, and the response may then be several times too large. So the lines' areas, the permittivity and any longitudinal frequency are unsettled, and nothing that rests on them counts as a value.", "Only a few kinds of bond are examined in naming a mode's motion, so it may also stretch others.", "Scattering by magnons is left out.", "The remaining notes are on the crystal's structure and ground state.", "r²SCAN binds monovalent Cu in oxides too weakly against divalent Cu and the metal, by about 0.1 eV for each Cu atom in our test against measurement. So it makes Cu₂O unstable against CuO and Cu, though the real one is stable.", "In our tests on oxides, the gap in r²SCAN with a U missed measured ones by 0.5 eV on average, and was about as often too wide as too narrow.", "r²SCAN+U can choose the wrong magnetic order, or give one to a crystal that really has none."], "caution": "Some of these results are doubtful; see the notes after them.", "values": {"lines_allowed_by_symmetry": 6, "strongest_line_cm-1": null, "strongest_line_percent_of_area": null, "strongest_line_efficiency_1e-9_per_cm_per_sr": null, "total_efficiency_1e-9_per_cm_per_sr": null, "lines": [{"frequency_cm-1": 109, "symmetry": "Eg", "area_percent_of_strongest": null, "kinetic_energy_and_motion": "Cu 99%"}, {"frequency_cm-1": 242, "symmetry": "A1g", "area_percent_of_strongest": null, "kinetic_energy_and_motion": "Cu 87%"}, {"frequency_cm-1": 412, "symmetry": "Eg", "area_percent_of_strongest": null, "kinetic_energy_and_motion": "O 100%"}, {"frequency_cm-1": 450, "symmetry": "Eg", "area_percent_of_strongest": null, "kinetic_energy_and_motion": "O 100%"}, {"frequency_cm-1": 700, "symmetry": "A1g", "area_percent_of_strongest": null, "kinetic_energy_and_motion": "O 99%; stretches Cu–O"}, {"frequency_cm-1": 747, "symmetry": "A1g", "area_percent_of_strongest": null, "kinetic_energy_and_motion": "O 88%; stretches Cu–O"}], "optical_modes_by_where_symmetry_allows_them": {"Raman": "3A1g + 3Eg", "infrared": "4A2u + 4Eu"}, "mean_electronic_permittivity_in_PBEsol": null}, "structure": {"cell": {"a": 3.106, "c": 11.336}, "sites": [["Cu", "2d", "1/3", "2/3", 0.255], ["Sc", "1a", 0, 0, 0], ["Cr", "1b", 0, 0, 0.5], ["O", "2d", "1/3", "2/3", 0.0938], ["O", "2d", "1/3", "2/3", 0.4162]], "relaxed_in": "r²SCAN+U (U = 1 eV on Cr)", "starting_structure": "a calculated one from the Open Quantum Materials Database"}, "ground_state": {"method": "r²SCAN+U", "program": "dft", "energy_above_hull_meV_per_atom": 32, "magnetic_order": "ferromagnetic", "kind_of_order_is_decided_in_this_method": false}, "notes_on_the_results": {"notes": ["By the unsettled areas, the line of largest area, at 700 cm⁻¹ and of symmetry A1g, has an efficiency of 311 × 10⁻⁹ per cm and steradian, and 38% of the area of all the lines. Together, they have 812 × 10⁻⁹ per cm and steradian.", "The line at 450 cm⁻¹ is 84% as strong as the strongest, so a small error could make them change places.", "In the vibration at 700 cm⁻¹, with the largest move of an atom taken as 0.1 Å, the first-order changes of length include +0.06 to +0.11 Å for Cu–O (1.83 Å long), −0.05 Å for Cr–O (2.03 Å long) and −0.03 Å for Sc–O (2.08 Å long).", "For the three strongest lines by the unsettled areas, the sites with at least 15% of the kinetic energy are: O2 (69%) and O1 (30%) in the A1g line at 700 cm⁻¹; O2 (94%) in the Eg line at 450 cm⁻¹; Cu (99%) in the Eg line at 109 cm⁻¹. An element's sites are numbered in the structure's order.", "With a least direct gap of only 1.53 eV in PBEsol, the Raman strengths are rough, and in our test a gap of 1.2 eV gave ZnO the wrong strongest line. They grow fast as a gap narrows, so any error in the gap shows in them, and a laser of 2.33 eV that is near the real gap, or above it, gives other strengths, by resonance.", "A separate calculation of its harmonic spectrum, by frozen waves, found no imaginary mode at its own wavevectors.", "The remaining notes are on the crystal's structure and ground state.", "The magnetic order is undecided, since the lowest states are too close to rank with confidence.", "The gap depends on the order: in r²SCAN+U and on the same k-points, another state, with opposed spins and no net moment, has a gap that is 0.06 eV wider."]}, "run_times": {"this_property": ["r²SCAN+U finite-difference Γ-point phonons with their ground state (8 atoms, 225 k-points, spin-polarised): 42 s on 16 vCPUs (Intel Xeon).", "PBEsol single point, 3 runs (8 atoms, spin-polarised): from 4 s to 9 s (both of those: 144 k-points) on 4 vCPUs, summing to 18 s.", "PBEsol DFPT Raman tensors and χ⁽²⁾ with their ground state (8 atoms, 128 k-points, 576-point non-uniform k-mesh for the field's response in a reduced basis, spin-polarised): 61 min on 16 vCPUs (Intel Xeon).", "PBEsol single point with band energies, 3 runs (8 atoms, 576 k-points, spin-polarised): from 6 s (bands at 41 k-points) to 8 s (bands at 97 k-points) on 4 vCPUs (AMD EPYC), summing to 20 s.", "Together these used 17 vCPU-hours."]}}